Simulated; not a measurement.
{"formula": "SrPdAl", "space_group": "Pbcm", "property": "orbital make-up of the electronic states", "method": {"name": "r²SCAN, with Löwdin's projections of the states", "program": "our DFT code", "known_error": "In our tests on 61 crystals, our DFT code and VASP agreed within 0.05 eV on a centre and 1 point on a share nine times in ten, but another choice of orbitals often changes a share by 10 to 60% of itself, and typically moves a centre by 0.1 eV, or by 0.3 for an early metal's d and 0.7 for a metal's p."}, "notes": ["Our DFT code projects the states on free atoms' orbitals, made orthogonal by Löwdin's method, and our own script averages over energy, so counts and shares are approximate.", "A shell's centre is the mean energy of the middle 80% of its filled states, over all its element's atoms, and its marks are the means around their 10% and 90% points. Its count includes its share of the bonds, so a formally empty shell has one too.", "Energies are from the Fermi level, and states are counted down to −12 eV, or −17 for Al 3p. A shell may have gaps between its marks, so its centre is a mean and needn't be a level. Weight in a distant band can pull a mark far out, and the centre too.", "Densities of states are of both spins, and are converged to about 5%, except beside narrow peaks and in dips. Those at the Fermi level are averaged over about 0.1 eV, so beside a steep edge they take in its tail.", "The rest of the states lies in shells that aren't named, such as most elements' outer s, or in no orbital, as between the atoms. Most metals' empty p shells aren't projected on, so their neighbours' counts and shares take in part of that weight.", "The empty d shell of Sr is projected on for the shares, and not for the counts.", "The d shell of Sr is wide enough to take in part of the neighbours' states, so its weight at the Fermi level can be too high."], "caution": "The crystal's structure or ground state is in some doubt; see the notes after the results.", "structure": {"cell": {"a": 6.09, "b": 7.95, "c": 5.726}, "sites": [["Sr", "4d", 0.1379, 0.0944, 0.25], ["Pd", "4d", 0.3792, 0.4791, 0.25], ["Al", "4c", 0.5913, 0.25, 0]], "relaxed_in": "r²SCAN", "starting_structure": "a calculated one, made by putting other elements into a structure from the Materials Project or the Crystallography Open Database and relaxing it with the learned potential PET-OMat"}, "values": {"filled_shells": {"Pd 4d": {"electrons_per_atom": 9.5, "centre_eV": -3.46, "lower_mark_eV": -4.5, "upper_mark_eV": -2.4}, "Al 3p": {"electrons_per_atom": 2.5, "centre_eV": -2.58, "lower_mark_eV": -5.6, "upper_mark_eV": -0.4}}, "states_at_the_fermi_level_per_eV_per_atom": 0.41, "mean_states_per_eV_per_atom_in_ranges_from_the_fermi_level": {"−1.5 to 0 eV": 0.4, "−0.3 to 0 eV": 0.4, "0 to 0.3 eV": 0.41, "0 to 1.5 eV": 0.59}, "shares_at_the_fermi_level_percent": {"Sr 4d": 36, "Al 3p": 35, "Pd 4d": 9, "the rest": 20}, "states_at_the_fermi_level_per_eV_per_atom_of_its_element": {"Sr 4d": 0.43, "Pd 4d": 0.12, "Al 3p": 0.42}}, "ground_state": {"method": "r²SCAN", "program": "our DFT code", "energy_above_hull_meV_per_atom": 13, "magnetic_order": "none"}, "notes_on_the_results": {"notes": ["Within 1.5 eV of the Fermi level the density of states, per eV and atom and averaged over about 0.1 eV, is highest (0.86) at +1.10 eV. It stays above half of that from +0.33 to +1.43 eV. Within 1.5 eV of the Fermi level it is lowest (0.34) at −1.25 eV.", "The remaining notes are on the crystal's structure and ground state.", "Learned potentials relaxed some other structures of this formula and put them higher, and DFT didn't calculate them, so one may still be lower."]}, "run_times": {"this_property": ["Our DFT code, r²SCAN single point with density of states, 2 runs (12 atoms, 180 k-points, 1,188-point k-mesh for the density of states): 26 to 39 s each on 16 vCPUs (AMD EPYC).", "Of these, the runs added for the analysis of the shells (methods run: r²SCAN) used 10 vCPU-minutes.", "Of these, the runs added for the analysis of the Fermi level (methods run: r²SCAN) used 6.9 vCPU-minutes.", "A calculation may also rest on runs that weren't added for it."]}}